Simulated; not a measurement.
{"formula": "KH2PO4", "space_group": "P2_1/c", "property": "electric field gradients and quadrupole couplings", "method": {"name": "r²SCAN", "program": "dft", "known_error": "In our tests on 74 crystals, 83 quadrupole couplings of various elements lay typically 10% from the measured ones, and within 25% four times in five, though small ones can be far off."}, "notes": ["The gradients are for atoms at rest. Vzz is the tensor's principal value of largest size. A coupling is the size of eQVzz/h, for the isotope's tabulated quadrupole moment Q (Stone, IAEA, INDC(NDS)-0833, 2021). A site's number counts its element's sites in the structure's order.", "Our tests had no ²H. Where water or a CH₃, NH₃ or NH₄ group turns, a measured coupling is an average, and can be far smaller.", "The remaining notes are on the crystal's structure and ground state.", "The gap in r²SCAN is typically 20 to 30% too narrow, by our tests."], "caution": "Some of these results are doubtful; see the notes after them.", "values": {"sites": {"K": {"Vzz_1e21_V_per_m2": 1.71, "asymmetry": 1.0, "isotope": "39K", "quadrupole_coupling_size_MHz": 2.49, "highest_NQR_line_MHz": 1.44}, "H1": {"Vzz_1e21_V_per_m2": 0.44, "asymmetry": 0.58, "isotope": "2H", "quadrupole_coupling_size_MHz": 0.031, "highest_NQR_line_MHz": 0.027}, "H2": {"Vzz_1e21_V_per_m2": 0.51, "asymmetry": 0.51, "isotope": "2H", "quadrupole_coupling_size_MHz": 0.035, "highest_NQR_line_MHz": 0.031}, "H3": {"Vzz_1e21_V_per_m2": 1.98, "asymmetry": 0.11, "isotope": "2H", "quadrupole_coupling_size_MHz": 0.137, "highest_NQR_line_MHz": 0.106}, "P": {"Vzz_1e21_V_per_m2": -2.75, "asymmetry": 0.65}, "O1": {"Vzz_1e21_V_per_m2": 9.07, "asymmetry": 0.56, "isotope": "17O", "quadrupole_coupling_size_MHz": 5.62, "highest_NQR_line_MHz": 1.6}, "O2": {"Vzz_1e21_V_per_m2": 8.13, "asymmetry": 0.18, "isotope": "17O", "quadrupole_coupling_size_MHz": 5.03, "highest_NQR_line_MHz": 1.5}, "O3": {"Vzz_1e21_V_per_m2": 11.3, "asymmetry": 0.69, "isotope": "17O", "quadrupole_coupling_size_MHz": 6.97, "highest_NQR_line_MHz": 1.94}, "O4": {"Vzz_1e21_V_per_m2": 9.14, "asymmetry": 0.45, "isotope": "17O", "quadrupole_coupling_size_MHz": 5.66, "highest_NQR_line_MHz": 1.64}}}, "structure": {"cell": {"a": 6.169, "b": 4.479, "c": 13.956, "beta": 92.02}, "sites": [["K", "4e", 0.2339, -0.0076, 0.3709], ["H", "2a", 0, 0, 0], ["H", "2b", 0.5, 0, 0], ["H", "4e", 0.2637, 0.4828, 0.188], ["P", "4e", 0.2603, 0.0224, 0.1256], ["O", "4e", 0.103, 0.1683, 0.0506], ["O", "4e", 0.154, 0.7179, 0.6839], ["O", "4e", 0.3434, 0.2181, 0.6938], ["O", "4e", 0.4611, 0.6032, 0.5764]], "relaxed_in": "r²SCAN", "starting_structure": "a calculated one from the Materials Project"}, "ground_state": {"method": "r²SCAN", "program": "dft", "energy_above_hull_meV_per_atom": 12, "magnetic_order": "none"}, "notes_on_the_results": {"notes": ["Where the asymmetry is near 1, Vzz's sign and axis say little.", "The remaining notes are on the crystal's structure and ground state.", "The crystal lies 12 meV per atom above another structure of this formula, a measured one (COD 1008175) in space group Fdd2."]}, "run_times": {"this_property": ["r²SCAN single point with electric field gradients (32 atoms, 96 k-points): 9 s on 16 vCPUs (AMD EPYC)."]}}